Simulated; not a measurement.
{"formula": "Ra3In2O5Br2", "space_group": "I4/mmm", "property": "relaxed structure and formation energy", "method": {"name": "r²SCAN", "program": "dft", "known_error": "On oxides and halides in our tests, it missed measured formation enthalpies by 0.07 eV per atom and volumes by 1% on average."}, "notes": ["A learned potential took the relaxation's first steps, and DFT finished it. No distortion of lower symmetry was looked for, except any that an order of spins or orbitals brings, so the crystal may be unstable against one.", "The values with spin–orbit coupling rest on a further run, with no atom moved. All the others leave it out.", "The hull is built from a list of measured and predicted phases of these elements, in the same method. Most of those were relaxed by a learned potential and then loosely by DFT, which in a few left the potential's cell as it was.", "A label such as Ra1 counts that element's sites, in the structure's order.", "Our list of phases has no other structure of this formula, so none was compared.", "Nearly all the compounds of Ra from which the hull is built are copies of like elements' compounds, so a missing competing phase is likelier than usual.", "Radium has no stable isotope, so this crystal is radioactive.", "The gap of an oxide of Zn, Cd, In or tetravalent Sn in r²SCAN is often half the real one."], "values": {"formation_energy_eV_per_atom": -2.325, "energy_above_hull_meV_per_atom": 1, "cohesive_energy_eV_per_atom": 4.5, "band_gap_eV": 1.69, "gap_is_direct": false, "least_direct_gap_eV": 2.18, "density_g_per_cm3": 7.57, "volume_Å3_per_atom": 20.98, "magnetic_order": "none", "formation_energy_with_spin_orbit_eV_per_atom": -2.323, "band_gap_with_spin_orbit_eV": 1.69, "least_direct_gap_with_spin_orbit_eV": 2.04, "dimensions_of_bonding": 3, "is_polar": false, "nearest_neighbours_Å": {"In–O": 2.07, "Ra–O": 2.8, "Ra–Br": 3.35}, "neighbours": {"Ra1": "12 O (4 at 3.06 and 8 at 3.19 Å) [RaO₁₂ cuboctahedron]", "Ra2": "4 O at 2.80 Å, 5 Br (4 at 3.35 and 1 at 3.83 Å) and 4 In at 3.68 Å", "In": "5 O (1 at 2.07 and 4 at 2.18 Å) and 1 Br at 3.42 Å [InO₅ square pyramid]", "O1": "2 In at 2.07 Å (180° apart) and 4 Ra at 3.06 Å", "O2": "2 In at 2.18 Å (166° apart) and 4 Ra (2 at 2.80 and 2 at 3.19 Å)", "Br": "5 Ra (4 at 3.35 and 1 at 3.83 Å) and 1 In at 3.42 Å"}, "lowest_mixture_of_other_formulas": [{"formula": "Ra2InO3Br", "space_group": "P4/nmm", "share_of_atoms": 0.467, "formation_energy_eV_per_atom": -2.386, "structure_is_by_analogy": true}, {"formula": "RaIn2O4", "space_group": "P2_1/m", "share_of_atoms": 0.35, "formation_energy_eV_per_atom": -2.111, "structure_is_by_analogy": true}, {"formula": "Ra4OBr6", "space_group": "P6_3mc", "share_of_atoms": 0.183, "formation_energy_eV_per_atom": -2.584, "structure_is_by_analogy": true}], "energy_above_that_mixture_meV_per_atom": 1}, "structure": {"cell": {"a": 4.329, "c": 26.867}, "sites": [["Ra", "2a", 0, 0, 0], ["Ra", "4e", 0, 0, 0.1532], ["In", "4e", 0, 0, 0.423], ["O", "2b", 0, 0, 0.5], ["O", "8g", 0, 0.5, 0.0872], ["Br", "4e", 0, 0, 0.2958]], "relaxed_in": "r²SCAN", "before_relaxation": {"source": "a guess, made by putting other elements into another crystal's structure, with its cell estimated from like compounds, by learned potentials and a fit to DFT's volumes", "space_group": "I4/mmm", "cell": {"a": 4.382, "c": 27.01}, "sites": [["Ra", "2a", 0, 0, 0], ["Ra", "4e", 0, 0, 0.1534], ["In", "4e", 0, 0, 0.4222], ["O", "2b", 0, 0, 0.5], ["O", "8g", 0, 0.5, 0.0888], ["Br", "4e", 0, 0, 0.2937]]}}, "notes_on_the_results": {"notes": ["Through its 12 O, Ra1 shares faces with 6 Ra and 8 In, and corners with 12 Ra. Through its 4 O and 5 Br, Ra2 shares faces with 5 Ra and 4 In, edges with 4 Ra, and corners with 8 Ra and 1 In. Through its 5 O and 1 Br, In shares faces with 8 Ra, and corners with 1 Ra and 5 In (In–O–In 166 to 180°).", "The strongest bonds, judged by their lengths, form a three-dimensional network, which would be layers without the Ra–Br bonds of 3.83 Å or more.", "The formation energy is relative to bcc Ra, tetragonal In, O₂ molecules and solid Br₂.", "The relaxed crystal is itself among the listed phases, one built by analogy with a form of Ba₃In₂O₅Br₂.", "No moments survive from a start with parallel spins.", "The band gap is indirect, from the zone-boundary point k = (0.5, 0.5, 0) to Γ. The least direct gap lies at Γ. Here k is in the reciprocal axes of the conventional cell."]}, "run_times": {"relaxation_and_ground_state": ["The learned potential PET-MAD, first guess at the structure, which DFT may not use (12 atoms): 11 s on 4 vCPUs (AMD EPYC).", "r²SCAN single point, 3 runs (12 atoms): from 12 s (25 k-points) to 41 s (49 k-points, spin-polarised) on 4 vCPUs (Intel Xeon), summing to 86 s.", "r²SCAN relaxation (12 atoms, 49 k-points, 10 steps): 90 s on 4 vCPUs (Intel Xeon).", "r²SCAN single point with band energies, 2 runs (12 atoms, 49 k-points): 16 s (bands at 10 k-points) and 36 s (bands at 33 k-points) on 4 vCPUs (Intel Xeon).", "r²SCAN+SOC single point with band energies (12 atoms, 25 k-points, bands at 9 k-points): 25 s on 16 vCPUs (Intel Xeon).", "Together these used 23 vCPU-minutes."]}}